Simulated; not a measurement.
{"formula": "NiCu14Si", "space_group": "Amm2", "property": "relaxed structure and formation energy", "method": {"name": "r²SCAN", "program": "dft", "known_error": "On alloys and other crystals with few anions or none in our tests, it missed measured formation enthalpies by 0.05 eV per atom and volumes by 1.5% on average. Its competing phases and elements may have used any of our builds. Put on one zero, their energies agreed within 0.13 meV per atom in nine of ten, but about one magnetic run in fifty ended in another state."}, "notes": ["A learned potential took the relaxation's first steps, and DFT finished it. No distortion of lower symmetry was looked for, except any that an order of spins or orbitals brings, so the crystal may be unstable against one.", "The hull is built from a list of measured and predicted phases of these elements, in the same method. Most of those were relaxed by a learned potential and then loosely by DFT, which in a few left the potential's cell as it was.", "In our tests the cohesive energies of 22 transition metals missed by 0.4 eV per atom on average, and a compound carries its elements' errors in proportion.", "The states at the Fermi level are averaged over about 0.1 eV.", "A label such as Cu1 counts that element's sites, in the structure's order.", "The formation energy is relative to ferromagnetic fcc Ni, fcc Cu and diamond Si.", "Our list of phases has no other structure of this formula, so none was compared."], "structure": {"cell": {"a": 8.279, "b": 4.996, "c": 8.8}, "sites": [["Ni", "2a", 0, 0, 0], ["Cu", "2b", 0.5, 0, 0.1736], ["Cu", "2b", 0.5, 0, 0.6722], ["Cu", "4c", 0.2481, 0, 0.3383], ["Cu", "4c", 0.2529, 0, 0.8379], ["Cu", "4d", 0, 0.2499, 0.7518], ["Cu", "4e", 0.5, 0.2487, 0.4236], ["Cu", "8f", 0.248, 0.2496, 0.0872], ["Si", "2a", 0, 0, 0.5022]], "relaxed_in": "r²SCAN", "before_relaxation": {"source": "a calculated one from the Alexandria database", "space_group": "Amm2", "cell": {"a": 8.363, "b": 5.058, "c": 8.949}, "sites": [["Ni", "2a", 0, 0, 0], ["Cu", "2b", 0.5, 0, 0.1751], ["Cu", "2b", 0.5, 0, 0.6729], ["Cu", "4c", 0.2482, 0, 0.3394], ["Cu", "4c", 0.2533, 0, 0.8385], ["Cu", "4d", 0, 0.2499, 0.7521], ["Cu", "4e", 0.5, 0.2487, 0.4248], ["Cu", "8f", 0.2478, 0.2496, 0.088], ["Si", "2a", 0, 0, 0.5026]]}}, "values": {"formation_energy_eV_per_atom": -0.031, "energy_above_hull_meV_per_atom": 31, "cohesive_energy_eV_per_atom": 4.02, "band_gap_eV": 0.0, "states_at_fermi_level_per_eV_per_atom": 0.32, "unenhanced_sommerfeld_coefficient_mJ_per_K2_per_mol_of_atoms": 0.76, "density_g_per_cm3": 8.91, "volume_Å3_per_atom": 11.37, "magnetic_order": "none", "dimensions_of_bonding": 3, "is_polar": true, "nearest_neighbours_Å": {"Cu–Cu": 2.49, "Ni–Si": 2.5}, "neighbours": {"Ni": "2 Si at 2.50 Å and 10 Cu (6 at 2.52, 2 at 2.53 and 2 at 2.54 Å) [anticuboctahedron]", "Cu1, Cu2 and Cu6": "12 Cu at 2.49 to 2.55 Å [anticuboctahedron]", "Cu3": "11 Cu (2 at 2.50, 4 at 2.52 and 5 at 2.54 Å) and 1 Si at 2.51 Å [cuboctahedron]", "Cu4": "11 Cu at 2.50 to 2.55 Å and 1 Ni at 2.53 Å [cuboctahedron]", "Cu5": "8 Cu at 2.50 to 2.55 Å, 2 Ni at 2.52 and 2.54 Å and 2 Si at 2.53 Å [anticuboctahedron]", "Cu7": "10 Cu at 2.49 to 2.55 Å, 1 Si at 2.52 Å and 1 Ni at 2.52 Å [cuboctahedron]", "Si": "2 Ni at 2.50 Å and 10 Cu (2 at 2.51, 4 at 2.52 and 4 at 2.53 Å) [anticuboctahedron]"}, "lowest_mixture_of_other_formulas": [{"formula": "Cu", "share_of_atoms": 0.75}, {"formula": "Cu4Si", "space_group": "P2_13", "share_of_atoms": 0.156, "formation_energy_eV_per_atom": -0.081, "structure_is_from": "our own calculations"}, {"formula": "Ni2Si", "space_group": "Pnma", "share_of_atoms": 0.094, "formation_energy_eV_per_atom": -0.529, "structure_is_from": "the Materials Project"}], "energy_above_that_mixture_meV_per_atom": 31}, "notes_on_the_results": {"notes": ["The relaxed crystal is itself among the listed phases, one from Alexandria.", "No lower state came from starting with parallel or opposed spins."]}, "run_times": {"relaxation_and_ground_state": ["The learned potential PET-OMat, first guess at the structure, which DFT may not use (16 atoms): 8 s on 4 vCPUs (AMD EPYC).", "r²SCAN single point, 3 runs (16 atoms): from 50 s (180 k-points, light settings) to 71 s (48 k-points, spin-polarised) on 4 vCPUs (Intel Xeon), summing to 3.1 min.", "r²SCAN single point, 9 runs: from 20 s (16 atoms, 180 k-points, spin-polarised, light settings) to 1.7 min (32 atoms, 96 k-points, spin-polarised, light settings) on 16 vCPUs, summing to 8.1 min.", "r²SCAN relaxation, 2 runs (16 atoms): 21 s (240 k-points, 6 steps) and 70 s (1,200 k-points, 4 steps) on 16 vCPUs.", "r²SCAN single point with band energies (16 atoms, 256 k-points, bands at 223 k-points): 53 s on 16 vCPUs (Intel Xeon).", "Together these used 3.0 vCPU-hours."]}}